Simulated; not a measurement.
{"formula": "ErCoGa5", "space_group": "P4/mmm", "property": "surface energy and work function", "of": {"face": "(1 0 0)", "terminations": ["ErCoGa2, with 3 Ga at 2.08 Å beneath it as cut", "3 Ga, with ErCoGa2 at 2.08 Å beneath it as cut"]}, "method": {"name": "r²SCAN on a slab", "program": "our DFT code", "known_error": "In our r²SCAN tests, work functions were 0.2 eV too low on average and up to 0.7 (37 faces of 16 crystals), and five elements' mean surface energies within 21% of measurement; compounds' are untested."}, "notes": ["The slab has no spin, so any moment that Co would take up at the face is left out.", "The surface stress is rough: in our test on one face of a metal, it went from 0.8 to 1.9 N/m with the mesh and the thickness.", "The cut breaks 21.4 Ga–Ga (2.94 to 2.95 Å), 14.3 Er–Ga (2.94 to 2.95 Å) and 7.1 Co–Ga (2.44 Å) bonds per nm², for the two new faces together.", "The slab's two sides differ, so its energy and stress are their means, and any pair of numbers is in the order of the terminations.", "The slab is bare and stoichiometric. A learned potential (PET-OMat) chose its cut and starting positions, from which r²SCAN relaxed it, with its middle held. A reconstruction may have been missed, and no other thickness was tried.", "The remaining notes are on the crystal's structure and ground state.", "Er is calculated as trivalent, with its 4f electrons held in the core, so their moment and levels are left out. Its PAW file is pslibrary's, regenerated with an added f projector that was set by agreement with VASP."], "values": {"mean_surface_energy_J_per_m2": 1.33, "work_function_eV": [4.12, 4.66], "mean_tensile_surface_stress_averaged_over_directions_N_per_m": 1.8, "outer_atoms_move_out_from_slab_middle_A": [{"Er": 0.03, "Co": -0.12, "Ga": 0.14}, {"Ga": 0.08}]}, "structure": {"cell": {"a": 4.164, "c": 6.718}, "sites": [["Er", "1a", 0, 0, 0], ["Co", "1b", 0, 0, 0.5], ["Ga", "1c", 0.5, 0.5, 0], ["Ga", "4i", 0, 0.5, 0.3104]], "relaxed_in": "r²SCAN", "starting_structure": "a calculated one from the Materials Project", "slab": {"atoms": 28, "thickness_A": 16.7, "surface_cell": {"a": 4.16, "b": 6.72, "gamma": 90.0}}}, "ground_state": {"method": "r²SCAN", "program": "our DFT code", "energy_above_hull_meV_per_atom": 0, "magnetic_order_without_4f_moments": "none"}, "notes_on_the_results": {"notes": ["Another cut of this face gives 1.42 J/m²."]}, "run_times": {"this_property": ["The learned potential PET-OMat, first guess at the structure, which DFT may not use (7 atoms): 11 s on 4 vCPUs (AMD EPYC).", "The learned potential PET-OMat, screening and relaxations of candidate slabs, 4 runs (at most 112 atoms): from 33 s (1 face) to 2.6 min (13 faces) on 16 vCPUs (Intel Xeon), summing to 4.4 min.", "Our DFT code, r²SCAN relaxation in a fixed cell, 5 runs (cell with vacuum): from 13 s (14 atoms, 81 k-points, 4 steps) to 1.7 min (56 atoms, 27 k-points, 6 steps) on 16 vCPUs (AMD EPYC), summing to 4.8 min.", "Our DFT code, r²SCAN single point, 4 runs: from 26 s (7 atoms, 1,690 k-points) to 48 s (7 atoms, 1,729 k-points) on 4 vCPUs (AMD EPYC), summing to 2.6 min.", "Our DFT code, r²SCAN single point, 6 runs: from 21 s (14 atoms, 1,040 k-points) to 2.0 min (56 atoms, 52 k-points, cell with vacuum) on 16 vCPUs (AMD EPYC), summing to 5.6 min.", "Together these used 4.1 vCPU-hours.", "These runs were for 5 cuts of its faces together."]}}